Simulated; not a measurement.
{"formula": "TaGe", "space_group": "Immm", "property": "Bader charges", "method": {"name": "r²SCAN, with Bader's analysis of the density", "program": "our DFT code", "known_error": "In our tests on over 100 crystals, our DFT code's and VASP's mean charges of an element differed by 0.01 e in the median, and by about 0.3 e at most, in perchlorates, where our DFT code's match a calculation with all the electrons."}, "notes": ["A Bader charge is not an oxidation state: in a salt it's usually smaller, and in an alloy it also counts how the atoms share the space.", "Our own script averages the atoms' charges, and gives any maximum of the density on a bond between two like atoms of a non-metal or metalloid to those atoms.", "Electrons between the atoms, as in an electride, count as an atom's unless the density has a maximum there.", "The values leave out spin–orbit coupling."], "caution": "The crystal's structure or ground state is in some doubt; see the notes after the results.", "structure": {"cell": {"a": 3.421, "b": 5.156, "c": 7.874}, "sites": [["Ta", "4i", 0, 0, 0.3043], ["Ge", "4g", 0, 0.2377, 0]], "relaxed_in": "r²SCAN", "starting_structure": "a calculated one from the Alexandria database"}, "values": {"mean_charges_e": {"Ta": 0.92, "Ge": -0.92}, "mean_basin_volumes_Å3": {"Ta": 16.4, "Ge": 18.3}}, "ground_state": {"method": "r²SCAN", "program": "our DFT code", "energy_above_hull_meV_per_atom": 89, "magnetic_order": "none"}, "notes_on_the_results": {"notes": ["The remaining notes are on the crystal's structure and ground state.", "Another structure of this formula, one from Alexandria in space group P2_13, lies 71 meV per atom below the crystal."]}, "run_times": {"this_property": ["Our DFT code, r²SCAN single point with Bader charges (4 atoms, 3,200 k-points): 27 s on 4 vCPUs (AMD EPYC)."]}}